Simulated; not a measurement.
{"formula": "MoO3", "space_group": "Pnma", "property": "the electronic and static permittivities, Born charges and optical vibrations at Γ", "method": {"name": "the dielectric response, starting from the crystal as relaxed in PBE0", "program": "our DFT code", "run_in": "PBE0", "by_quantity": ["birefringence: PBE0, of the electrons alone, at long wavelengths; in size", "refractive index: PBE0, of the electrons alone, at long wavelengths"], "in_general": "Perturbation theory gives the electronic permittivity and, except in most magnets, the Born charges. Where it can't take the ground state's functional, another stands in. Harmonic vibrations give the ions' part. Against measurements, r²SCAN's electronic permittivity was typically 5% off (HSE06's 2%), at worst 31% high or 66% low, and the top frequency 3%. Across 120 crystals, r²SCAN's static permittivity was typically 4% off below 20, and 21% above. Our DFT code gives the electrons' response and force constants. A repeat uses VASP. Our own scripts take slopes where runs give only forces or Berry phases, impose symmetry and sum rules, find the modes, and apply Gonze and Lee's formulas.", "caveats": ["Our DFT code calculated the response to a field and the vibrations at Γ by perturbation theory in PBE0, for the relaxed crystal. The force constants come from a coarser k-mesh than usual, and are corrected by the change that r²SCAN shows between the two. The field's k-mesh was a little too coarse. So the response is corrected by two thirds of the change that r²SCAN shows from that mesh to a converged one, since HSE06's electronic permittivity changed by about that share in our tests."]}, "caution": "Some of these results are doubtful; see the notes after them.", "values": {"electronic_permittivity": 3.8, "static_permittivity": 10.9, "refractive_index": 1.95, "birefringence": 0.345, "lowest_optical_vibration_at_Γ_in_cm⁻¹": 15, "highest_vibration_at_Γ_without_the_longitudinal_shift_in_cm⁻¹": 1104, "highest_vibration_at_Γ_with_the_longitudinal_shift_in_cm⁻¹": 1105}, "structure": {"cell": {"a": 16.38, "b": 3.653, "c": 3.91}, "sites": [["Mo", "4c", 0.0894, 0.25, 0.0775], ["O", "4c", 0.077, 0.25, 0.5161], ["O", "4c", 0.1896, 0.25, 0.0332], ["O", "4c", 0.4437, 0.25, 0.499]], "relaxed_in": "PBE0", "starting_structure": "a measured one from the Crystallography Open Database"}, "notes_on_the_results": {"notes": ["Our DFT code calculated the response to a field and the vibrations at Γ by perturbation theory in PBE0, for the relaxed crystal. The force constants come from a coarser k-mesh than usual, and are corrected by the change that r²SCAN shows between the two. The field's k-mesh was a little too coarse. So the response is corrected by two thirds of the change that r²SCAN shows from that mesh to a converged one, since HSE06's electronic permittivity changed by about that share in our tests. Uncorrected, its mean is 3.76.", "Electronic permittivity ε∞, with the ions held: 3.02 along a, 4.34 along b and 4.05 along c, with a mean of 3.80. Well below the gap and above the vibrations, the mean gives a refractive index of 1.950, and the birefringence is 0.345. Light that passes straight through the layers has indices of 2.012 and 2.084, which differ by 0.073.", "Born charges in e, as means over directions: Mo +5.89 (principal values +3.81, +6.57 and +7.29), O1 −2.12 (principal values −4.77, −1.10 and −0.50), O2 −1.05 (principal values −2.08, −0.54 and −0.53), O3 −2.72 (principal values −5.65, −1.53 and −0.97).", "Static permittivity, with the ions free and the cell held: 4.10 along a, 20.4 along b and 8.10 along c, with a mean of 10.9. For a field straight across the layers it is 4.10. Of the 7.06 that the ions add to the mean, 3.15 comes from the vibration at 275 cm⁻¹ (kinetic energy 71% O and 29% Mo), 1.63 from that at 542 cm⁻¹ (96% O) and 0.66 from that at 818 cm⁻¹ (90% O). The lowest vibration that adds 0.1 or more is at 192 cm⁻¹ (100% O), and adds 0.56. The polar vibrations' mean frequency, weighted by what each adds and taken over inverse squares, is 319 cm⁻¹. That leaves out those under 192 cm⁻¹, which together add under 0.01.", "Optical vibrations at Γ, without the longitudinal shift, run from 15 to 1104 cm⁻¹, and number 45. The lowest one's kinetic energy is 67% Mo and 33% O, and the highest one's 85% O and 15% Mo. With the field that a long polar wave brings, the highest frequency in any direction is 1105 cm⁻¹.", "The lowest frequency is too near zero to tell whether the crystal would distort, since for such a vibration a real one under 20 cm⁻¹ can't be told from an imaginary one."], "on_the_method": {"caveats": ["The lowest frequency is too near zero to tell whether the crystal would distort, since for such a vibration a real one under 20 cm⁻¹ can't be told from an imaginary one."]}}, "run_times": {"this_calculation": ["Our DFT code, PBE0 DFPT Γ-point phonons with their ground state (16 atoms, 18 k-points): 7.1 min on 16 vCPUs (AMD EPYC).", "Our DFT code, r²SCAN DFPT Γ-point phonons with their ground state, 2 runs (16 atoms): 38 s (18 k-points) and 2.2 min (40 k-points) on 16 vCPUs (AMD EPYC).", "Our DFT code, PBE0 single point (16 atoms, 16 k-points): 19 s on 16 vCPUs (AMD EPYC).", "Our DFT code, PBE0 DFPT permittivity and Born charges with their ground state (16 atoms, 16 k-points): 4.1 min on 16 vCPUs (Intel Xeon).", "Our DFT code, r²SCAN DFPT permittivity and Born charges with their ground state (16 atoms, 16 k-points): 1.8 min on 4 vCPUs (Intel Xeon).", "Our DFT code, r²SCAN DFPT permittivity and Born charges with their ground state (16 atoms, 40 k-points, 160-point k-mesh for the field's response in a reduced basis): 2.4 min on 16 vCPUs (Intel Xeon).", "Together these used 4.6 vCPU-hours."]}}